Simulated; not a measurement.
{"formula": "CsBiMo2O8", "space_group": "P-3", "property": "lattice thermal conductivity", "of": {"temperature_K": 600}, "method": {"name": "the phonons' Boltzmann equation by relaxation times, with three-phonon and isotope scattering, and wave-like tunnelling between branches, on forces from r²SCAN", "program": "The DFT code and phono3py 4.13, with our own scripts for the force constants", "known_error": "In our tests near 300 K, some in PBEsol, crystals that were too anharmonic for this method or had imaginary modes came out at 0.3 to 4 times the measured value."}, "notes": ["The crystal is taken as perfectly ordered, and any mixing of its elements on one kind of site, as in a solid solution, would usually lower the conductivity, and greatly if their masses differ widely.", "An element's sites are numbered in the order in which the structure lists them.", "Wavevectors q are in the reciprocal axes of the conventional cell.", "The vibrations are calculated without spin–orbit coupling, which can shift them with such heavy atoms.", "The remaining notes are on the crystal's structure and ground state.", "With spin–orbit coupling a gap in r²SCAN is usually too narrow, so it needn't be nearer the real one than the gap without."], "caution": "Some of these results are doubtful; see the notes after them.", "structure": {"cell": {"a": 6.028, "c": 8.326}, "sites": [["Cs", "1a", 0, 0, 0], ["Bi", "1b", 0, 0, 0.5], ["Mo", "2d", "1/3", "2/3", 0.2584], ["O", "2d", "1/3", "2/3", 0.0518], ["O", "6g", 0.1354, 0.3454, 0.3261]], "relaxed_in": "r²SCAN", "starting_structure": "a calculated one from the Alexandria database"}, "values": {"conductivity_W_per_m_K": null}, "ground_state": {"method": "r²SCAN", "program": "dft", "energy_above_hull_meV_per_atom": 29, "magnetic_order": "none"}, "notes_on_the_results": {"notes": ["The conductivity isn't settled, since the fitted force constants give imaginary phonons, among them one of 7i cm⁻¹ at q = (1/2, 0, 1/3) (in the Brillouin zone of P-3), moving the atoms mostly perpendicular to c, with 38% of its kinetic energy on O (33% on O2), 33% on Cs and 19% on Mo, which may be the fit's error or a real instability.", "With the imaginary modes simply left out, phono3py gives 0.94 W/(m K) at 600 K, as a mean over directions, with principal values from 0.88 to 0.98. That is by relaxation times and tunnelling, and without four-phonon scattering. It may be far off, and counts as no value. In our test in DFT, five real crystals with modes of up to 110i cm⁻¹ came out at 0.3 to 1.9 times their measured conductivities.", "In its harmonic spectrum, by frozen waves, a mode at Γ or on the zone's boundary is too soft, beside the calculation's noise, to be sure of its frequency or that it's real.", "The remaining notes are on the crystal's structure and ground state.", "The crystal lies 29 meV per atom above another structure of this formula, one from the Materials Project in space group Pccm.", "Without spin–orbit coupling, a wide gap in r²SCAN of an oxide of Bi is typically within about 10% of the measured edge of absorption."]}, "run_times": {"this_property": ["Drawing of randomly displaced supercells: 2 s on 4 vCPUs (AMD EPYC).", "r²SCAN single point, 48 runs: from 6 s to 22 s (both of those: 60 atoms, 4 k-points) on 16 vCPUs, summing to 9.5 min.", "r²SCAN single point, 74 runs: from 13 s (36 atoms, 4 k-points) to 43 s (36 atoms, 2×2×2 k-mesh) on 4 vCPUs (Intel Xeon), summing to 33 min.", "r²SCAN DFPT permittivity and Born charges with their ground state (12 atoms, 36 k-points, further k-points of its own for the field's response): 6 s on 16 vCPUs (AMD EPYC).", "phono3py, harmonic phonons, after a fit of force constants to given forces (12 atoms, 847 q-points): 48 s on 16 vCPUs (Intel Xeon).", "phono3py, phonon Boltzmann transport by relaxation times with three-phonon scattering, after a fit of force constants to given forces (12 atoms, 847 q-points): 3.2 min on 16 vCPUs (Intel Xeon).", "Together these used 5.8 vCPU-hours."]}}